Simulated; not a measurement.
{"formula": "Sc3MgZn", "space_group": "Cmcm", "property": "magnetic ground state among collinear orders", "method": {"name": "r²SCAN", "program": "dft", "known_error": "On metals with no moment on V to Ni or in an f shell in our tests, it told rightly whether a magnet has a net moment or is an antiferromagnet in 4 of 7, gave moments to 7 of 18 that have no magnetic order, and made weak magnets' moments several times too large. Its competing phases and elements may have used any of our builds. Put on one zero, their energies agreed within 0.13 meV per atom in nine of ten, but about one magnetic run in fifty ended in another state."}, "notes": ["The moments are spins alone, and a site's is that within a sphere whose radius is about 0.4 of its atom's shortest bond.", "A label such as Sc1 counts that element's sites, in the structure's order.", "r²SCAN can give a metal moments that are too large, or that the real one lacks, and can choose the wrong order."], "caution": "Some of these results are doubtful; see the notes after them.", "values": {"magnetic_order": "ferromagnetic", "kind_of_order_is_decided_in_this_method": true, "net_moment_μB_per_formula_unit": 1.19, "magnetisation_T": 0.13, "site_moments_μB": {"Sc1": 0.37, "Sc2": -0.08, "Sc3": 0.39}, "spin_polarisation_at_fermi_level_percent": -32, "list_of_orders": [{"order": "parallel spins", "energy_meV_per_magnetic_atom": 0}, {"order": "spins opposed in none of the Sc1–Sc1 pairs at 3.22 Å and half at 4.83 Å (0.4 μB on only half of the Sc)", "energy_meV_per_magnetic_atom": 10.2}, {"order": "spins opposed in none of the Sc1–Sc1 pairs at 3.22 Å, none at 4.83 Å, none of the Sc3–Sc3 pairs at 4.83 Å and all of the Sc1–Sc3 pairs at 7.10 Å", "energy_meV_per_magnetic_atom": 11.4}]}, "structure": {"cell": {"a": 4.828, "b": 18.517, "c": 4.823}, "sites": [["Sc", "4c", 0, 0.0576, 0.25], ["Sc", "4c", 0, 0.2501, 0.25], ["Sc", "4c", 0, 0.4412, 0.25], ["Mg", "4c", 0, 0.8465, 0.25], ["Zn", "4c", 0, 0.6564, 0.25]], "relaxed_in": "r²SCAN", "starting_structure": "a calculated one from the Alexandria database"}, "ground_state": {"method": "r²SCAN", "program": "dft", "energy_above_hull_meV_per_atom": 57}, "notes_on_the_results": {"notes": ["By their coarse meshes of k-points, the list's energies can be several meV off.", "The polarisation is averaged over about 0.1 eV, and is negative since it favours the minority spin.", "This is the lowest state found from 20 collinear starts. The list's distances and energies, per magnetic atom, are from rougher runs with fewer k-points, on the structure relaxed from parallel spins. With the two compared states relaxed and with the full k-points, the best other state lies 5.0 meV per magnetic atom higher. The list leaves out further states, from +17.6 up. The atoms that count as magnetic here are 2/3 of the Sc.", "The best other state, which lay at +10.2 meV per magnetic atom in the rougher runs, has relaxed into a structure that differs from the ground state's by a strain of up to 2.1% and shifts of up to 0.03 Å. A start with parallel spins that is relaxed from there reaches no clearly lower form."]}}